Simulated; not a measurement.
{"formula": "Ba2GaAl4Ge3", "space_group": "P-4m2", "property": "Bader charges", "method": {"name": "r²SCAN, with Bader's analysis of the density", "program": "our DFT code", "known_error": "In our tests on over 100 crystals, our DFT code's and VASP's mean charges of an element differed by 0.01 e in the median, and by about 0.3 e at most, in perchlorates, where our DFT code's match a calculation with all the electrons."}, "notes": ["Sites are numbered by element in the order of the structure's list, and are given only where an element's atoms differ by 0.05 e or more.", "A Bader charge is not an oxidation state: in a salt it's usually smaller, and in an alloy it also counts how the atoms share the space.", "Our own script averages the atoms' charges, and gives any maximum of the density on a bond between two like atoms of a non-metal or metalloid to those atoms.", "Electrons between the atoms, as in an electride, count as an atom's unless the density has a maximum there."], "values": {"mean_charges_e": {"Ba": 1.21, "Ga": -1.18, "Al": 1.08, "Ge": -1.85}, "charges_of_unlike_sites_e": {"Al1": 1.04, "Al2": 1.05, "Al3": 1.11, "Ge1": -1.54, "Ge2": -2.01}, "mean_basin_volumes_Å3": {"Ba": 26.1, "Ga": 26.4, "Al": 13.8, "Ge": 32.0}}, "structure": {"cell": {"a": 4.738, "c": 10.242}, "sites": [["Ba", "2g", 0, 0.5, 0.2426], ["Ga", "1a", 0, 0, 0], ["Al", "1c", 0.5, 0.5, 0.5], ["Al", "1d", 0, 0, 0.5], ["Al", "2g", 0, 0.5, 0.8809], ["Ge", "1b", 0.5, 0.5, 0], ["Ge", "2g", 0, 0.5, 0.6213]], "relaxed_in": "r²SCAN", "starting_structure": "a calculated one from the Alexandria database"}, "ground_state": {"method": "r²SCAN", "program": "our DFT code", "energy_above_hull_meV_per_atom": 104, "magnetic_order": "none"}, "run_times": {"this_property": ["Our DFT code, r²SCAN single point with Bader charges (10 atoms, 384 k-points): 33 s on 4 vCPUs (AMD EPYC)."]}}